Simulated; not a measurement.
{"material": "amorphous Ge₃₀Ga₂₅Sn₂₅W₂₀ oxide", "nominal_atomic_percent": {"Ga": 8.13, "Ge": 9.76, "O": 67.48, "Sn": 8.13, "W": 6.5}, "how_its_cells_were_made": "The learned potential PET-MAD-S 1.6 cooled 6 melts of about 99 atoms (starting temperature 3400 to 3900 K) at 75 to 85 K/ps, with its pressure corrected to DFT's, to 45% of their starting temperature, and then to 300 K in a few ps. VASP, in r²SCAN+rVV10 without spin, then relaxed each glass's atoms and volume at 0 K. Springs kept the hot anions from pairing. So fast a quench leaves more disorder than a real glass has, and the composition may really crystallise or unmix.", "cell": "Number 5 of 6. One cell's values scatter about the glass's.", "atoms_in_the_cell": {"Ga": 8, "Ge": 10, "O": 66, "Sn": 8, "W": 6}, "structure": {"method": "A learned potential's quench, last relaxed in r²SCAN+rVV10 by our DFT code.", "cubic_cell_side_angstrom": 10.962, "positions_angstrom": {"Ga": [[5.72, 0.2, 4.15], [0.04, 10.85, 2.54], [3.56, 9.44, 2.21], [8.13, 4.85, 8.51], [10.12, 2.89, 8.85], [5.08, 9.09, 8.46], [7.64, 8.38, 9.58], [2.92, 6.8, 3.07]], "Ge": [[10.83, 4.77, 6.29], [2.89, 1.51, 3.19], [8.5, 10.73, 5.94], [7.52, 2.47, 10.89], [0.46, 9.85, 5.52], [10.74, 7.5, 4.3], [2.02, 10.6, 10.86], [8.83, 0.27, 8.91], [5.34, 10.73, 0.12], [5.18, 4.51, 8.0]], "O": [[4.76, 5.53, 9.35], [7.99, 0.87, 10.29], [7.82, 0.33, 7.47], [10.37, 4.69, 3.02], [1.09, 6.6, 3.43], [3.05, 3.37, 10.34], [9.49, 7.08, 3.12], [1.21, 1.17, 3.59], [7.02, 6.41, 5.12], [6.78, 4.68, 7.39], [4.12, 8.16, 9.74], [0.36, 7.58, 1.13], [3.7, 5.5, 4.03], [6.46, 3.95, 10.95], [3.29, 2.85, 4.25], [3.13, 2.3, 1.61], [5.95, 7.07, 0.25], [7.91, 6.32, 9.52], [8.48, 8.07, 0.29], [9.71, 4.22, 7.57], [4.63, 10.89, 8.2], [6.01, 4.1, 4.07], [2.15, 8.13, 7.79], [5.24, 9.87, 1.61], [4.63, 8.37, 6.7], [3.39, 7.56, 1.41], [10.71, 7.33, 9.26], [9.16, 9.53, 9.22], [2.03, 10.37, 5.92], [1.99, 10.32, 1.65], [8.34, 2.63, 1.44], [1.15, 9.42, 9.99], [4.18, 5.16, 1.01], [10.26, 10.45, 0.97], [2.33, 6.3, 9.93], [0.1, 9.42, 3.79], [5.75, 1.54, 0.18], [6.74, 8.27, 7.96], [0.46, 2.65, 1.69], [5.96, 1.53, 2.93], [0.51, 3.43, 5.42], [1.43, 4.92, 1.12], [9.94, 5.96, 5.36], [9.7, 5.47, 0.56], [8.68, 3.46, 4.35], [4.7, 0.35, 5.76], [5.18, 2.68, 6.03], [5.02, 2.83, 8.57], [8.5, 3.37, 9.6], [3.11, 8.49, 3.79], [8.34, 9.04, 5.65], [9.69, 1.16, 3.31], [7.34, 5.46, 2.3], [4.21, 4.97, 6.59], [10.24, 0.08, 6.0], [2.74, 1.82, 7.3], [3.68, 10.91, 10.52], [10.29, 1.15, 8.59], [0.2, 8.13, 5.89], [0.4, 3.68, 9.91], [6.26, 9.76, 9.93], [7.51, 0.65, 4.79], [5.66, 9.31, 4.48], [3.77, 0.04, 3.49], [1.34, 1.25, 10.58], [1.12, 5.51, 7.27]], "Sn": [[10.76, 2.81, 3.66], [7.82, 2.04, 3.24], [10.36, 8.83, 10.82], [4.66, 3.28, 0.54], [8.35, 5.49, 3.98], [6.59, 8.12, 5.9], [3.73, 9.55, 5.37], [7.74, 6.14, 0.55]], "W": [[4.24, 6.66, 10.79], [1.33, 6.85, 8.56], [1.46, 2.96, 0.21], [0.05, 5.87, 1.7], [4.4, 1.5, 7.32], [4.51, 4.09, 4.91]]}}, "density": {"method": "The volume that VASP's r²SCAN+rVV10 gave after the learned potential's quench.", "known_error": "It was 4% from the measured density (root mean square) in 45 oxide glasses and dense films.", "g_per_cm3": 5.54}, "thermal_conductivity": {"method": "Calculated by the harmonic theory of Allen and Feldman, in r²SCAN+rVV10 without spin, by our plane-wave PAW DFT code. That relaxed the cell's atoms again at its volume, to 0.003 eV/Å, and found its force constants by perturbation theory, at 500 eV and Γ. They were interpolated to 4×4×4 wavevectors, with the long-ranged forces of the Born charges. A mode's diffusivity sums its couplings to the others by the heat flux, and we gave that sum's delta function a Gaussian's standard deviation of 1.1 meV, which is four spacings of the lower half of the modes. The modes have Bose–Einstein statistics, and the structure is frozen at every temperature. Anharmonicity, the long free paths of sound waves, any electrons' heat and a film's interfaces are left out.", "known_error": "It usually reads low, and it failed its check on films. For about 55 bulk oxide glasses at room temperature, it gave a median 0.8 of the measured value, and 0.65 to 1.1 for eight in ten. About a quarter of those were measured as diffusivities, which we multiplied by our own heat capacities. For 19 oxide and nitride films the median was 0.8 too, but that range was 0.5 to 1.6, and it predicted the changes between one laboratory's films no better than assuming none. In–Zn and In–Ga–Zn oxides read 0.45 to 0.75, and no oxide of Hf or Zr could be checked. Other temperatures are nearly unchecked, and the cold values can be much lower still, as Si₃N₄'s was at 100 K.", "at_300_k_w_per_m_k": 0.615, "along_x_y_and_z_at_300_k_w_per_m_k": [0.597, 0.662, 0.587], "by_temperature_w_per_m_k": {"100 K": 0.359, "150 K": 0.464, "200 K": 0.533, "250 K": 0.58, "300 K": 0.615, "400 K": 0.66, "500 K": 0.687, "600 K": 0.703}}, "dielectric_response": {"method": "Perturbation theory in r²SCAN+rVV10 by our DFT code, on a shifted 2×2×2 mesh, with the ions' part from the harmonic modes at Γ. One soft mode can dominate that part in a cell.", "known_error": "These weren't themselves checked against measurements. In 356 oxide cells both constants were a median 2% above those of a method in VASP, whose static constant erred by about 25% against measured oxides. That one was 1.6 to 1.8 times too high for five of nine films with much La or Zr, and only 0.4 to 0.6 of the four highest measured constants, those of Nb₂O₅, SrTa₂O₆, LaLuO₃ and a bismuth borate.", "electronic_dielectric_constant": 3.63, "static_dielectric_constant": 11.6, "mean_born_charges_e": {"Ga": 3.16, "Ge": 3.58, "O": -1.94, "Sn": 4.13, "W": 5.59}}, "run_times": ["r²SCAN+rVV10 relaxation, perturbation theory with a field and Allen–Feldman sums in our DFT code (98 atoms): 582 s on 16 vCPUs (AMD EPYC)."]}